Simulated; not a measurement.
{"formula": "La5Cu19P12", "space_group": "P-62m", "property": "orbital make-up of the electronic states", "method": {"name": "r²SCAN, with Löwdin's projections of the states", "program": "our DFT code", "known_error": "In our tests on 61 crystals, our DFT code and VASP agreed within 0.05 eV on a centre and 1 point on a share nine times in ten, but another choice of orbitals often changes a share by 10 to 60% of itself, and typically moves a centre by 0.1 eV, or by 0.3 for an early metal's d and 0.7 for a metal's p."}, "notes": ["Our DFT code projects the states on free atoms' orbitals, made orthogonal by Löwdin's method, and our own script averages over energy, so counts and shares are approximate.", "A shell's centre is the mean energy of the middle 80% of its filled states, over all its element's atoms, and its marks are the means around their 10% and 90% points. Its count includes its share of the bonds, so a formally empty shell has one too.", "Energies are from the Fermi level, and states are counted down to −12 eV, or −17 for La 5d and P 3p. A shell may have gaps between its marks, so its centre is a mean and needn't be a level. Weight in a distant band can pull a mark far out, and the centre too.", "Densities of states are of both spins, and are converged to about 5%, except beside narrow peaks and in dips. Those at the Fermi level are averaged over about 0.1 eV, so beside a steep edge they take in its tail.", "The rest of the states lies in shells that aren't named, such as most elements' outer s, or in no orbital, as between the atoms. Most metals' empty p shells aren't projected on, so their neighbours' counts and shares take in part of that weight.", "The d shell of La is wide enough to take in part of the neighbours' states, so its weight in the filled states and at the Fermi level can be too high.", "The f shell of La is empty in the free atom, so its count is mixed in from other states, and its weight in the filled states and at the Fermi level depends much on the projection.", "The remaining notes are on the crystal's structure and ground state.", "The crystal lies 9 meV per atom above another structure of this formula, one built by analogy with a form of Ce₅Cu₁₉P₁₂, in space group Cm.", "A real form can lie above another if it is made at high pressure or temperature. DFT can also misrank two forms, as r²SCAN puts rutile above anatase, and hcp Co above bcc."], "structure": {"cell": {"a": 12.702, "c": 3.977}, "sites": [["La", "2c", "1/3", "2/3", 0], ["La", "3g", 0.1943, 0, 0.5], ["Cu", "1a", 0, 0, 0], ["Cu", "3f", 0.5499, 0, 0], ["Cu", "3g", 0.7107, 0, 0.5], ["Cu", "6j", 0.1686, 0.7903, 0], ["Cu", "6k", 0.1166, 0.4852, 0.5], ["P", "3f", 0.371, 0, 0], ["P", "3f", 0.8237, 0, 0], ["P", "6k", 0.1734, 0.6953, 0.5]], "relaxed_in": "r²SCAN", "starting_structure": "a calculated one from the Materials Project"}, "values": {"filled_shells": {"La 5d": {"electrons_per_atom": 2.3, "centre_eV": null, "lower_mark_eV": null, "upper_mark_eV": -0.9}, "La 4f": {"electrons_per_atom": 0.2, "centre_eV": -2.09, "lower_mark_eV": -5.8, "upper_mark_eV": -0.3}, "Cu 3d": {"electrons_per_atom": 9.7, "centre_eV": -3.35, "lower_mark_eV": -4.9, "upper_mark_eV": -2.0}, "P 3p": {"electrons_per_atom": 4.1, "centre_eV": -4.0, "lower_mark_eV": -6.4, "upper_mark_eV": -0.9}}, "states_at_the_fermi_level_per_eV_per_atom": 0.25, "mean_states_per_eV_per_atom_in_ranges_from_the_fermi_level": {"−1.5 to 0 eV": 0.45, "−0.3 to 0 eV": 0.27, "0 to 0.3 eV": 0.2, "0 to 1.5 eV": 0.17}, "shares_at_the_fermi_level_percent": {"P 3p": 47, "Cu 3d": 28, "La 5d": 11, "La 4f": 5, "the rest": 9}, "states_at_the_fermi_level_per_eV_per_atom_of_its_element": {"La 5d": 0.2, "La 4f": 0.085, "Cu 3d": 0.14, "P 3p": 0.35}}, "ground_state": {"method": "r²SCAN", "program": "our DFT code", "energy_above_hull_meV_per_atom": 9, "magnetic_order": "none"}, "notes_on_the_results": {"notes": ["Part of La 5d lies far down, among the s bands, which pull its lower mark down to −9.7 eV, and can pull its centre too, which comes out at −3.62 eV, so neither is given as a value.", "Within 1.5 eV of the Fermi level the density of states, per eV and atom and averaged over about 0.1 eV, is highest (0.74) at −1.45 eV. Within 1.5 eV of the Fermi level it is lowest (0.077) at +0.60 eV."]}, "run_times": {"this_property": ["Our DFT code, r²SCAN single point with density of states (36 atoms, 144 k-points, 612-point k-mesh for the density of states): 5.2 min on 16 vCPUs (AMD EPYC)."]}}